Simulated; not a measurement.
{"formula": "CaMoO4", "space_group": "I4_1/a", "property": "relaxed structure and ground state", "method": {"name": "LAK", "program": "VASP 6.6.1", "in_general": "The crystal is relaxed with density functional theory in VASP, a plane-wave PAW code, using LAK, a meta-GGA functional, with spin. DFT starts from a learned potential's guess (PET-MAD or PET-OMat) where that lies near the starting structure, and from the starting structure too where the guess goes far. A few collinear magnetic orders are tried wherever a moment survives, and the relaxation keeps the starting symmetry unless such an order lowers it. All this is at 0 K, for perfectly ordered crystals, without zero-point energy, spin–orbit coupling, a Hubbard U or long-range dispersion forces. VASP gives the energies, forces and stresses, and our own optimiser moves the atoms and the cell, with the stress corrected for the finite cutoff."}, "structure": {"origin_choice": 2, "cell": {"a": 5.245, "c": 11.461}, "sites": [["Ca", "4a", 0, 0.25, 0.125], ["Mo", "4b", 0, 0.25, 0.625], ["O", "16f", 0.1493, 0.0068, 0.7093]], "relaxed_in": "LAK", "starting_structure": "a measured one from the Crystallography Open Database", "before_relaxation": {"space_group": "I4_1/a", "origin_choice": 2, "cell": {"a": 5.224, "c": 11.428}, "sites": [["Ca", "4a", 0, 0.25, 0.125], ["Mo", "4b", 0, 0.25, 0.625], ["O", "16f", 0.1481, 0.0066, 0.7094]]}}, "values": {"volume_Å3_per_atom": 13.14, "density_g_per_cm3": 4.21, "formation_energy_eV_per_atom": -2.841, "band_gap_eV": 3.85, "least_direct_gap_eV": 3.85, "magnetic_order": "none"}, "measured": ["Measured at 298 K: a = 5.224 Å and c = 11.428 Å (Murai et al., Journal of Mineralogical and Petrological Sciences, 2023; COD 1570754). The relaxed volume is 1.1% larger. In the measured cell, the relaxed fractional coordinates put every atom within 0.01 Å of its measured place."], "notes_on_the_results": {"notes": ["Relaxed CaMoO₄: space group I4_1/a, 12 atoms in the primitive cell, 13.14 Å³ per atom, 4.21 g/cm³", "Neighbours: Ca has 8 O (4 at 2.46 and 4 at 2.48 Å) [CaO₈ triangular dodecahedron]. Mo has 4 O at 1.78 Å [MoO₄ tetrahedron, angles 107 to 114°]. O has 1 Mo at 1.78 Å and 2 Ca at 2.46 and 2.48 Å. The shortest Ca–Mo distance is 3.71 Å, Ca–Ca 3.88 Å and Mo–Mo 3.88 Å.", "Formation energy: −2.841 eV per atom, from fcc Ca (space group Fm-3m), bcc Mo (space group Im-3m) and O₂ molecules.", "Magnetism: no moments survive from a start with parallel spins.", "Band gap (LAK): 3.85 eV, direct, at Γ."]}, "run_times": {"this_calculation": ["VASP, LAK single point, 2 runs (12 atoms): 2.2 min (32 k-points, spin-polarised, light settings) and 2.4 min (128 k-points) on 4 vCPUs (AMD EPYC).", "The learned potential PET-OMat, finite-difference Hessian to precondition DFT's relaxation (12 atoms): 9 s on 4 vCPUs (AMD EPYC).", "VASP, LAK relaxation (12 atoms, 32 k-points, 4 steps): 5.7 min on 4 vCPUs (AMD EPYC).", "VASP, LAK single point with band energies (12 atoms, 75 k-points, bands at 83 k-points): 7.1 min on 4 vCPUs (AMD EPYC).", "Together these used 70 vCPU-minutes."]}}